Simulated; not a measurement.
{"material": "amorphous Ge₄₄Sb₂₀As₆Te₃₀", "nominal_atomic_percent": {"As": 6.0, "Ge": 44.0, "Sb": 20.0, "Te": 30.0}, "how_its_cells_were_made": "A learned potential (a NEP) cooled 6 melts of about 100 atoms (starting temperature 1200 K) at 0.7 K/ps, under 0.3 GPa, and another, PET-MAD, annealed them. VASP, in r²SCAN+rVV10 without spin, then relaxed each glass's atoms and volume at 0 K. The melts were cooled under a load, which was chosen to bring six trial glasses near their measured densities. So fast a quench leaves more disorder than a real glass has, and the composition may really crystallise or unmix.", "cell": "Number 2 of 6. One cell's values scatter about the glass's.", "atoms_in_the_cell": {"As": 6, "Ge": 44, "Sb": 20, "Te": 30}, "structure": {"method": "A learned potential's quench, last relaxed in r²SCAN+rVV10 by our DFT code.", "cubic_cell_side_angstrom": 14.346, "positions_angstrom": {"As": [[12.84, 13.98, 5.9], [11.95, 12.29, 2.52], [9.55, 6.09, 11.58], [3.99, 9.93, 11.35], [14.11, 6.2, 7.75], [9.11, 1.03, 1.01]], "Ge": [[4.97, 8.11, 5.75], [6.44, 13.48, 11.5], [12.99, 2.07, 5.41], [5.15, 3.59, 11.07], [6.85, 10.36, 0.21], [2.73, 11.8, 10.36], [11.05, 11.37, 7.74], [1.43, 2.92, 2.57], [0.28, 2.93, 13.04], [9.89, 13.5, 13.86], [12.09, 2.28, 3.11], [4.86, 4.4, 5.52], [6.73, 2.93, 12.85], [9.21, 4.03, 10.16], [3.44, 1.94, 10.5], [6.66, 1.31, 0.35], [6.43, 1.79, 8.32], [1.22, 4.28, 7.26], [0.43, 4.41, 11.03], [8.84, 14.2, 11.68], [4.15, 5.53, 12.11], [12.42, 5.68, 6.05], [11.18, 7.79, 5.89], [5.22, 1.98, 6.14], [5.02, 0.22, 9.67], [9.14, 9.89, 8.8], [8.87, 2.33, 11.88], [2.98, 9.76, 13.58], [11.32, 3.49, 6.53], [10.91, 13.43, 4.41], [12.51, 1.66, 12.63], [0.97, 2.99, 5.13], [5.89, 7.05, 12.97], [1.42, 2.87, 9.32], [0.78, 4.61, 0.59], [11.29, 3.41, 8.98], [9.95, 1.16, 3.45], [12.44, 8.29, 0.33], [9.95, 11.72, 1.18], [10.42, 9.64, 14.31], [12.12, 10.09, 3.56], [12.09, 1.39, 10.17], [12.86, 5.19, 9.64], [11.82, 4.68, 2.53]], "Sb": [[8.97, 2.94, 5.29], [6.52, 10.78, 11.37], [6.38, 10.81, 8.46], [1.22, 13.32, 12.0], [6.77, 4.43, 9.11], [2.07, 6.55, 10.86], [10.61, 13.55, 9.73], [1.52, 7.45, 13.54], [12.55, 13.52, 13.6], [4.76, 8.36, 8.49], [5.54, 2.36, 2.53], [0.77, 13.89, 4.33], [7.31, 7.25, 10.66], [12.43, 11.89, 11.27], [11.39, 7.39, 10.08], [2.56, 1.38, 12.94], [4.05, 12.61, 8.12], [9.47, 7.39, 7.87], [4.02, 11.56, 2.83], [10.44, 2.9, 13.91]], "Te": [[2.7, 1.14, 6.4], [2.43, 9.56, 7.38], [1.55, 11.18, 4.23], [3.62, 5.21, 7.7], [2.62, 7.46, 4.64], [14.1, 9.15, 2.09], [3.62, 5.23, 3.33], [1.85, 11.93, 0.12], [13.66, 8.73, 12.43], [4.63, 9.12, 1.26], [8.39, 8.15, 0.34], [11.79, 5.77, 0.13], [12.93, 9.81, 6.06], [6.76, 6.2, 5.34], [3.41, 4.32, 14.33], [3.17, 0.9, 2.28], [0.71, 10.41, 9.34], [10.13, 8.42, 3.58], [10.02, 10.42, 11.79], [0.04, 0.61, 9.15], [9.27, 12.03, 5.91], [5.43, 13.51, 13.92], [7.77, 11.52, 2.51], [7.14, 5.03, 14.29], [6.43, 0.41, 4.39], [5.66, 10.55, 5.01], [13.87, 5.63, 3.88], [9.39, 5.08, 3.34], [13.93, 0.96, 1.84], [8.67, 0.78, 7.71]]}}, "density": {"method": "The volume that VASP's r²SCAN+rVV10 gave after the learned potential's quench.", "known_error": "It was about 4% under the measured density in 32 chalcogenide glasses and films.", "g_per_cm3": 5.57}, "thermal_conductivity": {"method": "Calculated by the harmonic theory of Allen and Feldman, in r²SCAN+rVV10 without spin, by our plane-wave PAW DFT code. That relaxed the cell's atoms again at its volume, to 0.003 eV/Å, and found its force constants by perturbation theory, at 300 eV and Γ. They were interpolated to 4×4×4 wavevectors. The long-ranged forces of the Born charges are left out in this cell, where the filled and empty levels at that k-point, which may be a defect's, lie within 0.5 eV, and the levels there are smeared by 0.05 eV. A mode's diffusivity sums its couplings to the others by the heat flux, and we gave that sum's delta function a Gaussian's standard deviation of 0.38 meV, which is four spacings of the lower half of the modes. The modes have Bose–Einstein statistics, and the structure is frozen at every temperature. Anharmonicity, the long free paths of sound waves, any electrons' heat and a film's interfaces are left out.", "known_error": "It usually reads low, and it failed its check on changes. For about 35 chalcogenide glasses and films at room temperature, it gave a median of about 0.75 of the measured value, and 0.6 to 1.15 for eight in ten. Most bulk selenides read about 0.7, as did Ge₂Sb₂Te₅, the best-measured film, while one laboratory's films and two Te-rich glasses mostly read high. It followed the changes among bulk Ge–Ga–Se glasses, but among like tellurides it did worse than assuming none. Other temperatures are unchecked, and many such glasses soften or crystallise below 600 K.", "at_300_k_w_per_m_k": 0.178, "along_x_y_and_z_at_300_k_w_per_m_k": [0.181, 0.175, 0.177], "by_temperature_w_per_m_k": {"100 K": 0.163, "150 K": 0.172, "200 K": 0.175, "250 K": 0.177, "300 K": 0.178, "400 K": 0.179, "500 K": 0.179, "600 K": 0.179}}, "run_times": ["r²SCAN+rVV10 relaxation, perturbation theory and Allen–Feldman sums in our DFT code (100 atoms): 959 s on 16 vCPUs (AMD EPYC)."]}